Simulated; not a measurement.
{"formula": "ZnSc2S4", "space_group": "Fd-3m", "property": "point defect", "of": {"defect": "Li on Zn's site"}, "method": {"name": "DD-RSH-CAM supercell at one k-point, with the atoms held where r²SCAN left them after a search in PBEsol, and corrected for its size", "program": "VASP 6.6.1, with our DFT code for the band gap and the permittivities, and pydefect 0.10.1 for the correction", "known_error": "Four deep acceptors' levels were 0.4 to 1.2 eV deeper than measured."}, "notes": ["Charges from +1 to −1 were calculated, in a supercell of 56 atoms whose images lie 10.5 Å apart. There, at one mean-value k-point, away from Γ, VASP relaxed ten defect structures with PBEsol, and then, with r²SCAN, the best at each charge that the defect held. A relaxation stops, often at its first step in the second functional, once it is predicted to gain under 4 meV more in the first or 8 meV in the second, and that gain is counted. One that runs out of steps may have up to 50 meV left. The size correction (after Kumagai and Oba) uses a static permittivity of 15.4.", "Only the nearest neighbours are listed, so longer bonds may be left out.", "A shallow level's depth isn't the hybrid's own, since the model takes its mass and permittivity from the study in r²SCAN."], "caution": "Some of these results are doubtful; see the notes after them.", "values": {"host_band_gap_eV": 2.03, "stable_charges": [0, -1], "transition_levels": [{"charges": "0/-1", "above_valence_band_eV": 0.05, "below_conduction_band_eV": 1.98, "kind": "shallow acceptor"}]}, "structure": {"origin_choice": 2, "cell": {"a": 10.491}, "sites": [["Zn", "8a", 0.125, 0.125, 0.125], ["Sc", "16d", 0.5, 0.5, 0.5], ["S", "32e", 0.2545, 0.2545, 0.2545]], "relaxed_in": "r²SCAN", "starting_structure": "a calculated one from the Materials Project"}, "ground_state": {"method": "r²SCAN", "program": "our DFT code", "energy_above_hull_meV_per_atom": 3, "magnetic_order": "none"}, "notes_on_the_results": {"notes": ["VASP then ran DD-RSH-CAM on three of the defect's structures and on the perfect cell, with the atoms held. Those are the states that were stable in r²SCAN or might become so, and the hybrid hasn't tested any other charge. The valence-band top is the perfect cell's highest level, moved by r²SCAN's step from its k-point to the true top, and the gap of 2.0 eV is DD-RSH-CAM's by our DFT code. DD-RSH-CAM's share of exact exchange falls from 100% at short range to 15% at long range, which is the inverse of the crystal's electronic permittivity, and is half way between at 0.4 Å.", "As the Fermi level rises through the gap, the defect's charge goes from 0 to −1. (0/−1) is shallow: no deeper state of its hole was found, and a hydrogen-like model with a calculated band mass of 0.87 free-electron masses binds it by roughly 0.05 eV. No positive state was found to be stable in the gap (though the crossing (+1/−1) lies only 0.28 eV inside the valence band).", "Counting from the valence-band top, the study from r²SCAN's energies, in HSE06's gap of 1.6 eV, has (0/−1) shallow, about 0.05 eV from the valence-band top by a hydrogen-like model.", "At a charge of −1, it has 4 S at 2.42 to 2.46 Å, where Zn had 4 S at 2.35 Å.", "In DD-RSH-CAM some of the charge is in a band at a charge of 0, so that state is left out.", "These further numbers aren't settled. A state at a charge of 0 isn't counted, since some of the charge is in a band. If it is counted, then by DD-RSH-CAM's own states, at +1, 0 and −1, (0/−1) lies 0.23 eV above the valence-band top. The energy of so spread a hole depends on the cell. At its one k-point, the perfect crystal's highest filled level lies 0.16 eV below the valence-band top, and the hole gains up to 0.25 eV by exchange with itself.", "The remaining notes are on the crystal's structure and ground state.", "Learned potentials relaxed some other structures of this formula and put them higher, and DFT didn't calculate them, so one may still be lower.", "At its size, the gap in r²SCAN is typically 20 to 40% too narrow, by our tests, and can be under half the real one."]}, "run_times": {"this_property": ["Our DFT code, r²SCAN DFPT permittivity and Born charges with their ground state (14 atoms, 5×5×5 k-mesh, further k-points of its own for the field's response): 22 s on 16 vCPUs (AMD EPYC).", "Our DFT code, RPA@r²SCAN dielectric matrix at one q-point with its ground state (14 atoms, 4 k-points, 1,204 empty bands, 150 eV screening cutoff): 31 s on 16 vCPUs (AMD EPYC).", "Our DFT code, DD-RSH-CAM single point (14 atoms, 4×4×4 k-mesh): 58 s on 16 vCPUs (AMD EPYC).", "Our DFT code, r²SCAN single point (14 atoms, 3×3×3 k-mesh): 7 s on 4 vCPUs (AMD EPYC).", "Our DFT code, HSE06 single point (14 atoms, 4×4×4 k-mesh): 33 s on 16 vCPUs (AMD EPYC).", "Our DFT code, r²SCAN single point with band energies (14 atoms, 4×4×4 k-mesh, bands at 4 k-points): 10 s on 4 vCPUs (AMD EPYC).", "Our DFT code, r²SCAN DFPT Γ-point phonons, permittivity and Born charges with their ground state (14 atoms, 5×5×5 k-mesh, further k-points of its own for the field's response): 49 s on 16 vCPUs (AMD EPYC).", "pydefect, finite-size charge corrections, 11 runs: 2 to 3 s each on 4 vCPUs, summing to 27 s.", "Its runs, timed or not, include those on the perfect crystal, and the semilocal search for the defect's structures."]}}